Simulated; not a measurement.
{"formula": "TlIn3Br8", "space_group": "C2/m", "property": "electric field gradients and quadrupole couplings", "method": {"name": "r²SCAN+rVV10", "program": "dft", "known_error": "In our tests on 74 crystals, 83 quadrupole couplings of various elements lay typically 10% from the measured ones, and within 25% four times in five, though small ones can be far off."}, "notes": ["The gradients are for atoms at rest. Vzz is the tensor's principal value of largest size. A coupling is the size of eQVzz/h, for the isotope's tabulated quadrupole moment Q (Stone, IAEA, INDC(NDS)-0833, 2021). A site's number counts its element's sites in the structure's order.", "Spin–orbit coupling is left out, which can move the gradients at and beside Tl and In. In our tests it moved some heavy elements' by next to nothing, and Bi's in Bi₂Se₃ by over half.", "We haven't compared a gradient at Tl with measurement, so the known error doesn't cover it.", "The remaining notes are on the crystal's structure and ground state.", "Without spin–orbit coupling, the gap in r²SCAN+rVV10 of a halide of Tl or Pb is typically about 10% too narrow."], "caution": "The crystal's structure or ground state is in some doubt; see the notes after the results.", "values": {"sites": {"Tl": {"Vzz_1e21_V_per_m2": -10.2, "asymmetry": 0.19}, "In1": {"Vzz_1e21_V_per_m2": -4.03, "asymmetry": 0.17, "isotope": "115In", "quadrupole_coupling_size_MHz": 75.3, "highest_NQR_line_MHz": 12.5}, "In2": {"Vzz_1e21_V_per_m2": -4.16, "asymmetry": 0.69, "isotope": "115In", "quadrupole_coupling_size_MHz": 77.7, "highest_NQR_line_MHz": 12.4}, "Br1": {"Vzz_1e21_V_per_m2": 38.9, "asymmetry": 0.11, "Vzz_axis": "towards a neighbouring In", "isotope": "79Br", "quadrupole_coupling_size_MHz": 290, "highest_NQR_line_MHz": 146}, "Br2": {"Vzz_1e21_V_per_m2": 38.6, "asymmetry": 0.09, "Vzz_axis": "towards a neighbouring In", "isotope": "79Br", "quadrupole_coupling_size_MHz": 288, "highest_NQR_line_MHz": 144}, "Br3": {"Vzz_1e21_V_per_m2": 31.4, "asymmetry": 0.04, "Vzz_axis": "towards a neighbouring In", "isotope": "79Br", "quadrupole_coupling_size_MHz": 234, "highest_NQR_line_MHz": 117}}}, "structure": {"cell": {"a": 10.476, "b": 7.847, "c": 10.732, "beta": 89.94}, "sites": [["Tl", "2a", 0, 0, 0], ["In", "2c", 0, 0, 0.5], ["In", "4i", 0.4305, 0, 0.2506], ["Br", "4i", 0.314, 0, 0.4556], ["Br", "4i", 0.3165, 0, 0.0445], ["Br", "8j", 0.071, 0.2372, 0.251]], "relaxed_in": "r²SCAN+rVV10", "starting_structure": "a calculated one from the Alexandria database"}, "ground_state": {"method": "r²SCAN+rVV10", "program": "dft", "energy_above_hull_meV_per_atom": 65, "magnetic_order": "none"}, "notes_on_the_results": {"notes": ["By Löwdin's projections, Br1's p orbital along the axis of Vzz holds 1.56 electrons, and the two across it 1.90 each on average; Br2's p orbital along the axis of Vzz holds 1.56 electrons, and the two across it 1.90 each on average; Br3's p orbital along the axis of Vzz holds 1.59 electrons, and the two across it 1.87 each on average. These counts move charge from anions to cations, so they compare only between sites with like neighbours, and to about 0.03 electron. In our tests such counts followed large changes of a gradient, but not always those of about 10%.", "The remaining notes are on the crystal's structure and ground state.", "The crystal's relaxation moved far from the starting structure."]}, "run_times": {"this_property": ["r²SCAN+rVV10 single point with electric field gradients (12 atoms, 96 k-points): 10 s on 16 vCPUs (Intel Xeon).", "r²SCAN+rVV10 single point (12 atoms, 96 k-points): 16 s on 16 vCPUs (Intel Xeon).", "Together these used 6.9 vCPU-minutes."]}}